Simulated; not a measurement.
{"formula": "FeTiO3", "space_group": "R-3", "property": "how the gap and the moments change with volume and pressure", "method": {"name": "a calculation under pressure, starting from the crystal as relaxed in rVV10", "program": "VASP 6.6.1", "run_in": "rVV10", "as_run": ["VASP calculated the response to pressure, in rVV10."], "in_general": "The crystal is held at 2% less and more volume, or 1% if its gap is narrow, with its shape and atoms relaxed, in the ground state's own method and magnetic order. The gap is that method's own, and not a hybrid's. No slope counts where the two sides differ widely, as when another band edge or spin state takes over. Our DFT code or VASP gives each cell's forces, stress, moments and levels. Our DFT code relaxes the atoms, and our own scripts do so for VASP, whose stress they correct for its cutoff. They also choose the cells and take differences.", "caveats": ["The ground state's runs didn't search the filling of the open d or f shell, so a state of lower energy, perhaps with a gap, may have been missed."]}, "structure": {"cell": {"a": 5.106, "c": 14.095}, "sites": [["Fe", "6c", 0, 0, 0.1476], ["Ti", "6c", 0, 0, 0.3525], ["O", "18f", 0.0157, 0.3644, 0.9203]], "relaxed_in": "rVV10", "starting_structure": "a measured one from the Crystallography Open Database"}, "values": {"gap's_slope_with_the_logarithm_of_the_volume_in_eV": null, "gap's_slope_with_pressure_in_meV_per_GPa": null, "least_direct_gap's_slope_with_the_logarithm_of_the_volume_in_eV": null, "growth_of_the_moments_for_1%_more_volume_in_%": 0.0, "bulk_modulus_under_hydrostatic_pressure_in_GPa": 183}, "notes_on_the_results": {"notes": ["VASP calculated the response to pressure, in rVV10.", "Under pressure: with 2% less and more volume (steps of 0.02 in ln V), and the shape and atoms relaxed, in the same magnetic order, the pressure changes by +3.84 and −3.49 GPa, which is a bulk modulus of 183 GPa. Each 1% of volume changes a by 0.27% and c by 0.46%.", "The integral of the spin density's size, which is 0.81 μB per atom, changes by 0.00% when squeezed and by −0.01% when stretched, so d ln m/d ln V is 0.00. The net moment doesn't change."]}, "run_times": {"this_calculation": ["The learned potential PET-OMat, finite-difference Hessian to precondition DFT's relaxation, 5 runs (10 atoms): 10 to 14 s each on 4 vCPUs (Intel Xeon), summing to 56 s.", "VASP, rVV10 relaxation in a fixed cell, 5 runs (10 atoms, 10×10×10 k-mesh, spin-polarised): from 9.1 min (2 steps) to 25 min (4 steps) on 16 vCPUs (AMD EPYC), summing to 86 min.", "Together these used 23 vCPU-hours."]}}